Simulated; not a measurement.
{"title": "B(CH₃)₃(g) → B(CH₃)₂* + CH₃*, at the two atoms of one dimer (bare Si and bare Si) on otherwise H-covered Si(001)-2×1", "sort": "dissociative adsorption", "process": "epitaxy on Si from the vapour, or its doping, pretreatment or contamination", "equation": "B(CH₃)₃(g) → B(CH₃)₂* + CH₃*", "surface": "H-covered Si(001)-2×1: rows of dimers, eight to a cell. Each dangling bond bears H, except at the reacting site. The site is the two atoms of one dimer (Si and Si), which are bare. What it costs to uncover a site isn't counted. In the equation, * marks a group on the surface.", "molecules": ["trimethylborane"], "series": [{"series": "dissociative adsorption, as the reaction changes (crystal: Si; face: (001)-2×1; cover of the other sites: H; at the two atoms of one dimer (bare Si and bare Si))", "what_changes": "the reaction", "here": "B(CH₃)₃(g) → B(CH₃)₂* + CH₃*"}, {"series": "dissociative adsorption, as the crystal changes (reaction: B(CH₃)₃(g) → B(CH₃)₂* + CH₃*; face: (001)-2×1; cover of the other sites: H; site: the two atoms of one dimer)", "what_changes": "the crystal", "here": "Si, at the two atoms of one dimer (bare Si and bare Si)"}, {"series": "dissociative adsorption, as the face changes (reaction: B(CH₃)₃(g) → B(CH₃)₂* + CH₃*; crystal: Si; cover of the other sites: H)", "what_changes": "the face", "here": "(001)-2×1, at the two atoms of one dimer (bare Si and bare Si)"}, {"series": "dissociative adsorption, as the cover of the other sites changes (reaction: B(CH₃)₃(g) → B(CH₃)₂* + CH₃*; crystal: Si; face: (001)-2×1; at the two atoms of one dimer (bare Si and bare Si))", "what_changes": "the cover of the other sites", "here": "H"}, {"series": "dissociative adsorption, as the site changes (reaction: B(CH₃)₃(g) → B(CH₃)₂* + CH₃*; crystal: Si; face: (001)-2×1; cover of the other sites: H)", "what_changes": "the site", "here": "at the two atoms of one dimer (bare Si and bare Si)"}], "method": {"slab": "The slab has 7 atomic layers, and was built at the bulk's r²SCAN+rVV10 lattice constants. Its lowest two layers are held, as is the underside's ending of H. The top's reconstruction and cover were chosen, and weren't tested against others. For this record DFT relaxed all but the 64 held atoms of the slab's 158 (Si₁₁₂H₄₆), in a periodic cell of 15.37 by 15.37 Å at 90° (2.36 nm²) that is 25 Å high. Any DFT that went into making the slab beforehand, as for its lattice constants, was done in our DFT code, another plane-wave PAW code.", "dft": "Plane-wave PAW DFT in VASP 6.6.1, with a cutoff of 500 eV, the single k-point (0.25, 0.25), Gaussian smearing of 0.02 eV and a dipole correction. Each gas is one molecule in a box, at the same cutoff. The PAW datasets are VASP's B_GW, C_GW_new, H_GW and Si, whose projectors are applied in real space on slabs. Structures were converged on r²SCAN+rVV10's own forces, to 0.03 eV/Å unless a doubt says otherwise, by our optimiser, in which a learned potential only chooses the next point. Each energy is then a single point from a fresh start, with its total moment held at a whole number. Where a closed shell on a slab had orbitals that polarise easily, or a narrow gap, a start with opposed moments was tried too, and a triplet if that won, if the gap was narrow or, in r²SCAN+rVV10, if one atom had filled and empty levels close together. A molecule with a small gap was tried at other total moments. Other methods began from r²SCAN+rVV10's moments, and on a slab kept an open shell's total. The lowest state is given, and that search can miss a lower one. The values in HSE06-D3(BJ), rev-vdW-DF2 and RPBE are such single points on r²SCAN+rVV10's structures, and not those methods' own minima or saddles. RPBE has no dispersion term, so can put a state that dispersion binds, as it does a large adsorbed molecule, far too high. Short launches in RPBE start each run, seed its spins, and print the charges of r²SCAN+rVV10's orbitals, which they then hold still. Their energies and forces, of which VASP can warn, aren't used.", "search": "Paths were searched with the potential PET-MAD (PET-MAD-S 1.6, learned from r²SCAN without spin), with D3(BJ) added. From 2 choices of reacting atoms it relaxed 99 poses with the bonds half made, tried to climb from 5 of them to saddles, and drove the bonds from 10 other starts, and found 3 paths, repeats included. One of the lowest paths was then tried in DFT. Each saddle has a negative curvature in DFT, and was followed down on both sides. A lower path, or another reaction altogether, may exist. Any barrier between the gas and the path's start wasn't searched for in DFT.", "clusters": "A value “on a cluster” is the slab's in HSE06-D3(BJ), plus the named method's less HSE06-D3(BJ)'s on C3H21BSi9, which is cut from each structure around the reacting atoms, with H on its 12 cut bonds. A gas is its own cluster. Those runs are PySCF's, all-electron and scalar-relativistic (X2C), with density fitting and no counterpoise correction. The functionals are in x2c-TZVPPall with added diffuse functions, and the VV10 and rVV10 terms are evaluated on densities that were converged without them. Whatever the cluster leaves out, such as most of a molecule's binding by dispersion, stays the hybrid's. As a test of the cut, the change from r²SCAN+rVV10 to HSE06-D3(BJ) in the reaction energy differs by 0.01 eV between cluster and slab, or 0% of that value. In six other cases, ωB97M-V's values on a cluster lay a mean 0.07 eV (6%) from its values on the whole slab in our DFT code, mostly binding more, and 0.19 eV (25%) for one adsorption.", "zero_point_terms": "They are harmonic, from the vibrations of 19 atoms at and around the reacting bonds, with all the others held. Each is for r²SCAN+rVV10's own states, and needn't suit a method whose value is between others. DFT's are from central differences of 0.03 Å, which soften the turning of an X–H, so that a free H₂'s or HF's reads up to about 200i cm⁻¹. "}, "known_errors": ["This sort of step missed our check against measurements. Against 3 measured activation energies of hydrides' and HCl's sticking on Si(001) and Ge(001), with zero-point terms added and the lowest of our mechanisms for each, r²SCAN+rVV10 was off by 0.33 eV on average (98% of their mean size), and too low in each. On the same structures the error was 0.26 eV (77%) in HSE06-D3(BJ), 0.21 eV (62%) in rev-vdW-DF2, 0.19 eV (57%) in RPBE. An apparent activation energy of sticking is only a rough measure of the saddle's energy from the gas. These checks, and any counts of repeated searches, are from calculations in our DFT code, another code. On our DFT code's structures for 81 cases, VASP's barriers and energies differed from that code's by a mean 0.016 eV in r²SCAN+rVV10 (1.4% of their mean size), by 0.009 eV or less in HSE06-D3(BJ) and RPBE (under 1%), and by 0.031 eV in rev-vdW-DF2 (3%). In the 38 quickest of 64 cases that were repeated whole, r²SCAN+rVV10's values differed by a median 0.013 eV (1%). But three of those searches ended with another path or site, and had values up to fourfold, or 1.5 eV, apart.", "In 94 random steps of this kind, a second search with two to four times the tries found a path more than 0.1 eV lower, or one with no barrier, in 6, where barriers averaged 1.0 eV. Six slower ones hadn't ended, and neither search can find a mechanism that wasn't among its routes.", "In our DFT code, a finer k-mesh moved barriers and reaction energies by under 0.01 eV on average (under 1%), and by 0.17 eV at most.", "Energies are electronic ones, extrapolated to no smearing, with no zero-point, thermal or entropy terms and no spin–orbit coupling. They hold for this slab and coverage, and the slab's size wasn't varied for this case."], "reacting_bonds": {"site_and_mechanism": "B(CH₃)₂ goes to a surface Si atom and CH₃ to the other", "bonds_to_form": ["B159–Si12", "C160–Si11"], "bonds_to_break": ["B159–C160"]}, "outcome": "One saddle was found on the path.", "values": [{"quantity": "barrier", "definition": "The energy of the saddle less that of the adsorbed complex. The path itself starts 0.06 eV above the latter, and no barrier between those two was calculated.", "eV": {"r²SCAN+rVV10": 0.07, "HSE06-D3(BJ)": 0.06, "rev-vdW-DF2": 0.12, "RPBE": 0.2, "ωB97M-V on a cluster": 0.01}, "agreement": "The slab's 3 methods with dispersion span 0.06 eV.", "zero_point_term_to_add_eV": {"r²SCAN+rVV10": -0.02}}, {"quantity": "saddle's energy from the gas", "definition": "The energy of the saddle less that of the reactants apart. It's negative where the saddle lies below the gas's level.", "eV": {"r²SCAN+rVV10": -0.34, "HSE06-D3(BJ)": -0.43, "rev-vdW-DF2": -0.36, "RPBE": 0.46, "ωB97M-V on a cluster": -0.37}, "agreement": "The slab's 3 methods with dispersion agree on the sign, and span 0.09 eV, or 26% of r²SCAN+rVV10's value. RPBE, without dispersion, has the opposite sign to r²SCAN+rVV10.", "zero_point_term_to_add_eV": {"r²SCAN+rVV10": 0.02}}, {"quantity": "reverse barrier", "definition": "The energy of the saddle less that of the path's end.", "eV": {"r²SCAN+rVV10": 1.9, "HSE06-D3(BJ)": 1.86, "rev-vdW-DF2": 1.71, "RPBE": 1.82, "ωB97M-V on a cluster": 1.9}, "agreement": "The slab's 3 methods with dispersion span 0.19 eV, or 10% of r²SCAN+rVV10's value.", "zero_point_term_to_add_eV": {"r²SCAN+rVV10": -0.01}}, {"quantity": "largest rise", "definition": "Each method's own largest rise from one state to a later one, between the reactants and the products, among the states that it calculated. In r²SCAN+rVV10 it's from the adsorbed complex to the saddle.", "eV": {"r²SCAN+rVV10": 0.07, "HSE06-D3(BJ)": 0.06, "rev-vdW-DF2": 0.12, "RPBE": 0.46, "ωB97M-V on a cluster": 0.01}, "agreement": "The slab's 3 methods with dispersion span 0.06 eV.", "zero_point_term_to_add_eV": {"r²SCAN+rVV10": -0.02}}, {"quantity": "adsorption energy", "definition": "The energy of the adsorbed complex less that of the reactants apart. It's negative where the gas binds. In that state Si12–B159 formed already, though none of the step's bonds has parted. Only places near the reacting sites were searched.", "eV": {"r²SCAN+rVV10": -0.4, "HSE06-D3(BJ)": -0.49, "rev-vdW-DF2": -0.48, "RPBE": 0.26, "ωB97M-V on a cluster": -0.37}, "agreement": "The slab's 3 methods with dispersion agree on the sign, and span 0.09 eV, or 22% of r²SCAN+rVV10's value. RPBE, without dispersion, has the opposite sign to r²SCAN+rVV10.", "zero_point_term_to_add_eV": {"r²SCAN+rVV10": 0.04}}, {"quantity": "reaction energy", "definition": "The energy of the path's end less that of the reactants apart. It's negative where the step releases energy. The product is the minimum in which this path ends, and may not be the lowest.", "eV": {"r²SCAN+rVV10": -2.24, "HSE06-D3(BJ)": -2.29, "rev-vdW-DF2": -2.07, "RPBE": -1.36, "ωB97M-V on a cluster": -2.27}, "agreement": "The slab's 3 methods with dispersion agree on the sign, and span 0.22 eV, or 10% of r²SCAN+rVV10's value. RPBE, without dispersion, has the same sign as r²SCAN+rVV10.", "zero_point_term_to_add_eV": {"r²SCAN+rVV10": 0.03}}], "rate_constants": {"about": "log₁₀ of rates in s⁻¹ over one saddle at one site, by harmonic transition-state theory. Each takes its method's energies, and r²SCAN+rVV10's quantum vibrations of the atoms that the zero-point terms cover, with those under 50 cm⁻¹ raised to that. The spread is that of the methods with dispersion. It isn't the whole error, since tunnelling, other paths, anharmonic motion and the other atoms' entropy are left out. None is given where a barrier is too low for the theory, or from a molecule that the method binds by under 3kT. They haven't been checked against measurements, and aren't rates of growth or etching.", "tables": [{"of": "From the gas over the saddle. It's for a free site and an ideal gas at 1 Torr, and holds while adsorbed molecules mostly desorb again. None is given where they would mostly fill the site.", "rates": [{"celsius": 400, "log10_per_second": {"r²SCAN+rVV10": 2.0, "HSE06-D3(BJ)": 2.7, "rev-vdW-DF2": 2.1, "RPBE": -4.0, "ωB97M-V on a cluster": 2.2}, "spread_in_decades": 0.7}, {"celsius": 600, "log10_per_second": {"r²SCAN+rVV10": 1.6, "HSE06-D3(BJ)": 2.1, "rev-vdW-DF2": 1.7, "RPBE": -3.1, "ωB97M-V on a cluster": 1.7}, "spread_in_decades": 0.5}, {"celsius": 800, "log10_per_second": {"r²SCAN+rVV10": 1.3, "HSE06-D3(BJ)": 1.8, "rev-vdW-DF2": 1.4, "RPBE": -2.4, "ωB97M-V on a cluster": 1.5}, "spread_in_decades": 0.5}, {"celsius": 1000, "log10_per_second": {"r²SCAN+rVV10": 1.2, "HSE06-D3(BJ)": 1.6, "rev-vdW-DF2": 1.3, "RPBE": -2.0, "ωB97M-V on a cluster": 1.3}, "spread_in_decades": 0.4}]}, {"of": "From the adsorbed complex over the saddle. The molecule can desorb instead, so this doesn't rank gases by how readily they react.", "rates": [{"celsius": 400, "log10_per_second": {"r²SCAN+rVV10": 11.5, "HSE06-D3(BJ)": 11.5, "rev-vdW-DF2": 11.1, "RPBE": null, "ωB97M-V on a cluster": null}}, {"celsius": 600, "log10_per_second": {"r²SCAN+rVV10": 11.6, "HSE06-D3(BJ)": 11.6, "rev-vdW-DF2": 11.2, "RPBE": null, "ωB97M-V on a cluster": null}}, {"celsius": 800, "log10_per_second": {"r²SCAN+rVV10": 11.6, "HSE06-D3(BJ)": 11.6, "rev-vdW-DF2": 11.3, "RPBE": null, "ωB97M-V on a cluster": null}}, {"celsius": 1000, "log10_per_second": {"r²SCAN+rVV10": 11.6, "HSE06-D3(BJ)": 11.7, "rev-vdW-DF2": 11.4, "RPBE": null, "ωB97M-V on a cluster": null}}]}, {"of": "Backwards from the path's end over the saddle.", "rates": [{"celsius": 400, "log10_per_second": {"r²SCAN+rVV10": -2.7, "HSE06-D3(BJ)": -2.4, "rev-vdW-DF2": -1.3, "RPBE": -2.2, "ωB97M-V on a cluster": -2.8}, "spread_in_decades": 1.5}, {"celsius": 600, "log10_per_second": {"r²SCAN+rVV10": 0.5, "HSE06-D3(BJ)": 0.7, "rev-vdW-DF2": 1.6, "RPBE": 0.9, "ωB97M-V on a cluster": 0.4}, "spread_in_decades": 1.2}, {"celsius": 800, "log10_per_second": {"r²SCAN+rVV10": 2.5, "HSE06-D3(BJ)": 2.7, "rev-vdW-DF2": 3.4, "RPBE": 2.8, "ωB97M-V on a cluster": 2.5}, "spread_in_decades": 0.9}, {"celsius": 1000, "log10_per_second": {"r²SCAN+rVV10": 3.9, "HSE06-D3(BJ)": 4.0, "rev-vdW-DF2": 4.6, "RPBE": 4.1, "ωB97M-V on a cluster": 3.8}, "spread_in_decades": 0.8}]}]}, "notes": ["In the potential, 1 of the 3 paths that were found reached the product with no saddle.", "HSE06-D3(BJ)'s exact exchange is on VASP's coarser grid (PRECFOCK = Fast). "], "states": {"about": "All of these are r²SCAN+rVV10's, unless a key names another method. An atom's number is its place in the cell, and a bonded neighbour is any atom within about 1.3 times the sum of the covalent radii, which at a saddle can be a mere contact. Energies count from the surface before the step, with any arriving gas far away. An imaginary wavenumber is from DFT's curvature along a direction that the optimiser's model gave, so its size is roughly a lower limit. A slab's gap and edges are those of the whole thin slab at its k-points, surface states and underside included, so they aren't the material's own. Those points omit Γ, so they can overstate even the slab's gap, and serve only to compare states. Where a molecule has no bound empty level, its LUMO is a state of its box. The dipole is the whole cell's, and is positive where its positive end is on top. Bader's charges are left out where their basins were doubtful, and on a slab with covalent bonds between like atoms, where their signs can mislead. Hirshfeld's are on another scale, and are usually several times smaller. ", "in_order": [{"state": "the surface before the step", "is": "a minimum", "bonded_neighbours_Å": {"Si11": "Si12 2.30, Si23 2.38, Si27 2.38", "Si12": "Si11 2.30, Si28 2.33, Si24 2.33"}, "hirshfeld_charges_e": {"Si11": -0.09, "Si12": 0.09}, "gap_eV": {"r²SCAN+rVV10": 1.17, "HSE06-D3(BJ)": 1.55}, "band_edges_from_the_vacuum_eV": {"r²SCAN+rVV10": {"highest_filled": -5.15, "lowest_empty": -3.99}, "HSE06-D3(BJ)": {"highest_filled": -5.34, "lowest_empty": -3.79}}, "dipole_e_Å": 0.14}, {"state": "the arriving gas", "is": "a molecule of BC₃H₉", "lengths_Å": {"B159–C160": 1.57}, "bonded_neighbours_Å": {"B159": "C160 1.57, C168 1.57, C164 1.57", "C160": "H162 1.09, H163 1.09, H161 1.10, B159 1.57"}, "hirshfeld_charges_e": {"B159": 0.2, "C160": -0.19}, "homo_lumo_gap_eV": {"r²SCAN+rVV10": 6.71, "HSE06-D3(BJ)": 7.55}}, {"state": "the adsorbed complex", "is": "a minimum off the path, the lowest that was found with the gas whole, which may lie at another site", "energy_eV": -0.4, "lengths_Å": {"B159–C160": 1.61, "B159–Si12": 2.22, "C164–Si12": 3.0}, "bonded_neighbours_Å": {"Si12": "B159 2.22, Si11 2.33, Si24 2.38, Si28 2.38", "B159": "C168 1.61, C164 1.61, C160 1.61, Si12 2.22", "C160": "H163 1.10, H162 1.10, H161 1.10, B159 1.61", "C164": "H166 1.10, H165 1.10, H167 1.10, B159 1.61"}, "hirshfeld_charges_e": {"Si12": 0.07, "B159": 0.03, "C160": -0.19, "C164": -0.19}, "gap_eV": {"r²SCAN+rVV10": 1.02, "HSE06-D3(BJ)": 1.46}, "dipole_e_Å": -0.2}, {"state": "the path's start", "is": "a minimum", "energy_eV": -0.35, "lengths_Å": {"B159–Si12": 2.2, "C160–Si11": 2.59, "B159–C160": 1.64}}, {"state": "the saddle", "is": "a saddle", "energy_eV": -0.34, "lengths_Å": {"B159–Si12": 2.21, "C160–Si11": 2.38, "B159–C160": 1.66}, "angles_deg": {"C160–B159–Si12": 106, "B159–C160–Si11": 90}, "bonded_neighbours_Å": {"Si11": "H163 1.89, Si12 2.34, Si27 2.34, Si23 2.34, C160 2.38", "Si12": "B159 2.21, Si11 2.34, Si28 2.37, Si24 2.37", "B159": "C168 1.60, C164 1.61, C160 1.66, Si12 2.21", "C160": "H162 1.09, H161 1.10, H163 1.15, B159 1.66, Si11 2.38"}, "hirshfeld_charges_e": {"Si11": 0.16, "Si12": 0.03, "B159": 0.02, "C160": -0.14}, "gap_eV": {"r²SCAN+rVV10": 1.77, "HSE06-D3(BJ)": 2.23}, "dipole_e_Å": 0.09, "other_bonds_since_the_reactants": "Si11–H163 formed"}, {"state": "the path's end", "is": "a minimum", "energy_eV": -2.24, "lengths_Å": {"B159–Si12": 2.03, "C160–Si11": 1.89, "B159–C160": 3.99}, "bonded_neighbours_Å": {"Si11": "C160 1.89, Si27 2.36, Si23 2.36, Si12 2.42", "Si12": "B159 2.03, Si24 2.36, Si28 2.37, Si11 2.42", "B159": "C164 1.56, C168 1.56, Si12 2.03", "C160": "H162 1.09, H161 1.09, H163 1.09, Si11 1.89"}, "hirshfeld_charges_e": {"Si11": 0.12, "Si12": 0.03, "B159": 0.12, "C160": -0.2}, "gap_eV": {"r²SCAN+rVV10": 1.97, "HSE06-D3(BJ)": 2.4}, "dipole_e_Å": 0.49}]}, "structures": {"about": "Positions in Å of the reacting groups and the atoms that hold them, with the vacuum along +z. The slab is periodic in its plane, so two bonded atoms may be printed a cell apart. The minima and saddles are r²SCAN+rVV10's.", "the path's start": "Si11 8.62 7.69 14.65; Si12 10.92 7.68 15.17; Si23 7.77 5.71 13.77; Si24 11.45 5.80 13.82; Si27 7.78 9.66 13.73; Si28 11.44 9.56 13.81; B159 10.32 7.69 17.28; C160 8.78 8.23 17.18; H161 8.24 8.08 18.13; H162 8.65 9.27 16.89; H163 8.09 7.60 16.51; C164 10.37 6.15 17.76; H165 9.73 5.47 17.18; H166 11.38 5.72 17.77; H167 9.99 6.11 18.79; C168 11.26 8.68 18.13; H169 10.92 8.69 19.17; H170 12.30 8.36 18.15; H171 11.24 9.72 17.78", "the saddle": "Si11 8.62 7.69 14.70; Si12 10.91 7.69 15.15; Si23 7.78 5.71 13.77; Si24 11.44 5.80 13.82; Si27 7.79 9.65 13.74; Si28 11.43 9.58 13.80; B159 10.09 7.68 17.20; C160 8.48 8.05 17.05; H161 8.00 7.71 17.98; H162 8.23 9.11 16.93; H163 7.77 7.47 16.37; C164 10.28 6.18 17.74; H165 9.75 5.41 17.18; H166 11.33 5.87 17.79; H167 9.88 6.14 18.77; C168 10.82 8.82 18.07; H169 10.39 8.82 19.09; H170 11.89 8.64 18.18; H171 10.69 9.84 17.68", "the path's end": "Si11 8.39 7.69 15.01; Si12 10.81 7.67 15.04; Si23 7.81 5.78 13.76; Si24 11.42 5.78 13.76; Si27 7.80 9.60 13.76; Si28 11.41 9.59 13.78; B159 11.62 7.76 16.89; C160 7.63 7.66 16.74; H161 7.98 6.79 17.31; H162 7.89 8.57 17.30; H163 6.54 7.61 16.67; C164 12.75 6.76 17.28; H165 12.24 5.86 17.64; H166 13.38 6.42 16.45; H167 13.40 7.10 18.10; C168 11.09 8.79 17.94; H169 10.89 8.30 18.90; H170 11.91 9.50 18.16; H171 10.22 9.38 17.66"}, "run_times": ["relaxations with the learned potential PET-MAD and D3(BJ) (158 atoms): 69 s on 8 vCPUs (AMD EPYC).", "search for the step's paths with the learned potential PET-MAD and D3(BJ) (171 atoms): 3,784 s on 16 vCPUs (AMD EPYC).", "single points of a molecule or a capped cluster in HSE06-D3(BJ), ωB97M-V, r²SCAN+rVV10, in a triple-zeta basis, in PySCF, 2 runs (13 to 21 atoms): 38 to 270 s each on 8 vCPUs (AMD EPYC).", "single points of a molecule or a capped cluster in HSE06-D3(BJ), ωB97M-V, r²SCAN+rVV10, in a triple-zeta basis, in PySCF, 3 runs (34 atoms): 357 to 536 s each on 16 vCPUs (AMD EPYC, Intel Xeon)."]}